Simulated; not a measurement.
{"formula": "YbAuSi", "space_group": "Imm2", "property": "plasma frequency and Fermi velocity", "method": {"name": "r²SCAN", "program": "The DFT code and BoltzTraP2 26.3.1", "known_error": "In our tests on 28 metals, its plasma frequencies missed the measured ones by 13% in the median and were mostly too high, most of all in the magnets Fe and FeSn, at 1.7 and 2.6 times the measured."}, "notes": ["BoltzTraP2 interpolated the bands from 317 irreducible k-points. The sums over the Fermi surface are at 300 K, without spin–orbit coupling. The plasma frequency is Drude's, unscreened. All electrons are taken to have one mean free path λ, which isn't calculated. Correlations that make electrons heavier are left out.", "The remaining notes are on the crystal's structure and ground state.", "r²SCAN binds trivalent Yb too weakly, by about 0.6 eV for each Yb atom beyond its usual error, and divalent YbCl₂ by 0.4, in our tests against measurement. It also puts Yb's filled 4f levels too high, which narrows the gap of a compound of divalent Yb or closes it."], "caution": "The crystal's structure or ground state is in some doubt; see the notes after the results.", "structure": {"cell": {"a": 4.4, "b": 7.039, "c": 7.563}, "sites": [["Yb", "2a", 0, 0, 0], ["Yb", "2b", 0, 0.5, 0.07], ["Au", "4d", 0, 0.2231, 0.3706], ["Si", "4d", 0, 0.3165, 0.7014]], "relaxed_in": "r²SCAN", "starting_structure": "a measured one from the Crystallography Open Database"}, "values": {"plasma_frequency_eV": 3.21, "rms_fermi_velocity_1e5_m_per_s": 3.86, "resistivity_times_mean_free_path_1e-16_ohm_m2": 19.4, "lowest_plasma_frequency_eV": 2.81, "highest_plasma_frequency_eV": 3.52, "resistivity_times_mean_free_path_along_best_axis_1e-16_ohm_m2": 15.9, "resistivity_times_mean_free_path_along_worst_axis_1e-16_ohm_m2": 25.3}, "ground_state": {"method": "r²SCAN", "program": "dft", "energy_above_hull_meV_per_atom": 0, "magnetic_order": "none"}, "notes_on_the_results": {"notes": ["The plasma frequency is 3.52 eV along b, 3.26 along a and 2.81 along c, with a root mean square of 3.21. On their own k-mesh, these sums have 0.52 states per eV and atom at the Fermi level.", "The resistivity times λ is 15.9 × 10⁻¹⁶ Ω m² along b, 19.2 along a and 25.3 along c, with a harmonic mean of 19.4.", "The remaining notes are on the crystal's structure and ground state.", "Spin–orbit coupling takes the ground state's density of states at the Fermi level from 0.52 to 1.14 per eV per atom. So large a change may come from a sharp peak, and is then unreliable."]}, "run_times": {"this_property": ["r²SCAN single point with band energies (6 atoms, 360 k-points, bands at 112 k-points): 41 s on 4 vCPUs (AMD EPYC).", "r²SCAN single point with band energies, 2 runs (6 atoms, 360 k-points): 19 s (bands at 320 k-points) and 21 s (bands at 317 k-points) on 16 vCPUs (AMD EPYC).", "BoltzTraP2, band interpolation and Boltzmann transport, 2 runs (6 atoms, 15 bands): 9 s (112 irreducible k-points) and 9 s (317 irreducible k-points) on 4 vCPUs (Intel Xeon).", "Together these used 15 vCPU-minutes."]}}